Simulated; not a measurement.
{"formula": "Cu8Ga2Al", "space_group": "C2/m", "property": "a calculation that gave no result", "of": {"calculation": "the vibrations' shifts with pressure"}, "method": {"name": "the vibrations' shifts with pressure, for the crystal as relaxed in r²SCAN", "program": "dft"}, "structure": {"cell": {"a": 13.155, "b": 3.671, "c": 5.804, "beta": 106.41}, "sites": [["Cu", "4i", 0.0902, 0, 0.4535], ["Cu", "4i", 0.1794, 0, 0.9147], ["Cu", "4i", 0.3623, 0, 0.8123], ["Cu", "4i", 0.4566, 0, 0.2718], ["Ga", "4i", 0.2784, 0, 0.3505], ["Al", "2a", 0, 0, 0]], "relaxed_in": "r²SCAN", "starting_structure": "a calculated one from the Alexandria database"}, "ground_state": {"method": "r²SCAN", "program": "dft", "energy_above_hull_meV_per_atom": 22, "magnetic_order": "none"}, "notes_on_the_results": {"notes": ["No shifts with pressure are given, since the cell has a strain that costs next to nothing."]}, "run_times": {"this_calculation": ["r²SCAN relaxation in a fixed cell, 5 runs (11 atoms, 768 k-points): from 70 s to 2.2 min (both of those: 3 steps) on 16 vCPUs (Intel Xeon), summing to 8.4 min."]}}